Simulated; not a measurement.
{"formula": "C20H14O2S2", "space_group": "C2/c", "property": "band gap", "method": {"name": "HSE06, without phonons or spin–orbit coupling, but for the values that name the coupling", "program": "dft", "known_error": ""}, "notes": ["HSE06's band edges were sought on its k-mesh, at points where the ground state's bands lie at or near their edges, and where its own levels pointed to a narrower gap. So a place that symmetry doesn't fix is usually taken from those bands, and is only rough.", "Coordinates of k are in the reciprocal axes of the conventional cell."], "structure": {"cell": {"a": 16.49, "b": 12.937, "c": 7.539, "beta": 104.78}, "sites": [["C", "4e", 0, 0.0845, 0.25], ["C", "4e", 0, 0.1935, 0.25], ["C", "8f", 0.0386, 0.1085, 0.8083], ["C", "8f", 0.0446, 0.4348, 0.2499], ["C", "8f", 0.0757, 0.2444, 0.3505], ["C", "8f", 0.0798, 0.4726, 0.7067], ["C", "8f", 0.0917, 0.2002, 0.8816], ["C", "8f", 0.0987, 0.3494, 0.3006], ["C", "8f", 0.1642, 0.4631, 0.7153], ["C", "8f", 0.1843, 0.3603, 0.3096], ["C", "8f", 0.2171, 0.4525, 0.2674], ["H", "8f", 0.0388, 0.4072, 0.6612], ["H", "8f", 0.0536, 0.265, 0.9058], ["H", "8f", 0.127, 0.2247, 0.7841], ["H", "8f", 0.1368, 0.1825, 1.0117], ["H", "8f", 0.1884, 0.3904, 0.6784], ["H", "8f", 0.2251, 0.2947, 0.3535], ["H", "8f", 0.2165, 0.0417, 0.7249], ["O", "8f", 0.1297, 0.1938, 0.4625], ["S", "8f", 0.0811, 0.012, 0.3787]], "relaxed_in": "r²SCAN+rVV10", "starting_structure": "a measured one from the Crystallography Open Database"}, "values": {"band_gap_eV": 2.97, "gap_type": "indirect", "valence_top_at": "zone-boundary point k = (0.5, 0.5, 0)", "conduction_bottom_at": "near k = (0, 0, 0.27)", "least_direct_gap_eV": 3.0, "least_direct_gap_at": "near k = (0, 0.4, 0)", "band_gap_with_spin_orbit_eV": 2.97}, "ground_state": {"method": "r²SCAN+rVV10", "program": "dft", "energy_above_hull_meV_per_atom": 196, "band_gap_eV": 2.37, "magnetic_order": "none"}, "notes_on_the_results": {"notes": ["Spin–orbit coupling doesn't change the gap in r²SCAN on this structure, and so is taken not to change HSE06's."]}, "run_times": {"this_property": ["HSE06 single point with band energies (76 atoms, 12 k-points, bands at 6 k-points): 62 s on 32 vCPUs (Intel Xeon).", "r²SCAN single point, 2 runs (76 atoms): 13 s (60 k-points) and 19 s (12 k-points) on 16 vCPUs.", "r²SCAN single point with band energies, 2 runs (76 atoms, 12 k-points): 16 s (bands at 59 k-points) and 18 s (bands at 24 k-points) on 16 vCPUs.", "r²SCAN+SOC single point with band energies (76 atoms, 12 k-points, with a search for the band edges over many further k-points): 30 s on 16 vCPUs (Intel Xeon).", "Together these used 59 vCPU-minutes.", "Of these, the runs added for a study of the band edges with spin–orbit coupling (methods run: r²SCAN, r²SCAN+SOC) used 26 vCPU-minutes.", "A calculation may also rest on runs that weren't added for it."]}}